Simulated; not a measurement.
{"formula": "Rb2Sm2PaTe6", "space_group": "C2/m", "property": "relaxed structure and formation energy", "method": {"name": "r²SCAN+rVV10", "program": "our DFT code", "known_error": "On compounds of Pa to Cm in our tests, with or without rVV10, it missed over 50 measured formation enthalpies by 0.07 to 0.08 eV per atom and 147 volumes by 2.2% on average. Its competing phases and elements may have used any of our builds. Put on one zero, their energies agreed within 0.13 meV per atom in nine of ten, but about one magnetic run in fifty ended in another state."}, "notes": ["A learned potential took the relaxation's first steps, and DFT finished it. No distortion of lower symmetry was looked for, except any that an order of spins or orbitals brings, so the crystal may be unstable against one.", "The values with spin–orbit coupling rest on a further run, with no atom moved and the spins started along c. All the others leave it out. With Pa to Cm we haven't tested the coupling's effect on the formation energy against measurement, and it can differ much between functionals and between programs.", "The hull is built from a list of measured and predicted phases of these elements, in the same method. Most of those were relaxed by a learned potential and then loosely by DFT, which in a few left the potential's cell as it was.", "A label such as Te1 counts that element's sites, in the structure's order.", "Our list of phases has no other structure of this formula, so none was compared.", "Few compounds of Pa have been made, so a missing competing phase is likelier than usual.", "Sm is calculated as trivalent, with its 4f electrons held in the core, so their moment and levels are left out. Its PAW file is pslibrary's, regenerated with an added f projector that was set by agreement with VASP.", "Holding 4f in the core leaves false steps in formation energy from one lanthanide to the next. The energy above the hull mostly cancels these steps. A frozen 4f shell overstates the lanthanides' contraction. In our r²SCAN tests against measured cells, insulators' volumes were typically 2% too large with Pr or Nd and 1 to 2% too small with Dy to Tm, against 0.5% too large with Y, La or Lu. Sm's empty 4f level may really lie below the conduction band, and narrow the gap.", "A partly filled 5f shell has several states in r²SCAN, and a calculation can end in one that is up to 0.1 eV per atom above the lowest, with another gap and another ranking of the magnetic orders.", "The moments on protactinium are the spins alone, without the orbital moment, which opposes the spin and is usually as large or larger. The real moments on protactinium, and their order, may be quite different, or they may vanish.", "Protactinium has no stable isotope, so this crystal is radioactive.", "In our tests on compounds of Th, Pa and U, spin–orbit coupling's change in the formation energy was up to 0.08 eV per atom more positive in VASP than in our DFT code.", "With moments on an open 5f shell, the gap in r²SCAN+rVV10 was typically one to two thirds of HSE06's in our tests, both without spin–orbit coupling, which may narrow them.", "With spin–orbit coupling a gap in r²SCAN+rVV10 is usually too narrow, so it needn't be nearer the real one than the gap without.", "Its values with spin–orbit coupling are our DFT code's without it, plus the changes that VASP finds in r²SCAN, since our DFT code can't add it with our PAW files that hold 4f electrons in the core.", "r²SCAN+rVV10 can choose the wrong magnetic order, or give one to a crystal that really has none."], "caution": "Some of these results are doubtful; see the notes after them.", "values": {"formation_energy_eV_per_atom": -1.487, "energy_above_hull_meV_per_atom": 12, "band_gap_eV": 0.76, "gap_is_direct": true, "least_direct_gap_eV": 0.76, "density_g_per_cm3": 5.43, "volume_Å3_per_atom": 40.79, "magnetic_order_without_4f_moments": "ferromagnetic", "kind_of_order_is_decided_in_this_method": false, "net_moment_without_4f_moments_μB_per_formula_unit": 1.0, "formation_energy_with_spin_orbit_eV_per_atom": -1.468, "band_gap_with_spin_orbit_eV": 0.61, "dimensions_of_bonding": 3, "is_polar": false, "nearest_neighbours_Å": {"Pa–Te": 3.09, "Sm–Te": 3.14, "Rb–Te": 3.63}, "neighbours": {"Rb": "6 Te (2 at 3.63 and 4 at 3.64 Å) [RbTe₆ octahedron, angles 75 to 104°]", "Sm": "6 Te (4 at 3.14 and 2 at 3.15 Å) [SmTe₆ octahedron]", "Pa": "6 Te (4 at 3.09 and 2 at 3.10 Å) [PaTe₆ octahedron]", "Te1": "1 Pa at 3.10 Å, 2 Sm at 3.14 Å and 2 Rb at 3.63 Å", "Te2": "1 Pa at 3.09 Å, 2 Sm at 3.14 and 3.15 Å and 2 Rb at 3.64 Å"}, "lowest_mixture_of_other_formulas": [{"formula": "RbSmTe2", "space_group": "R-3m", "share_of_atoms": 0.727, "formation_energy_eV_per_atom": -1.669, "structure_is_from": "the Materials Project"}, {"formula": "PaTe2", "space_group": "Immm", "share_of_atoms": 0.273, "formation_energy_eV_per_atom": -1.044, "structure_is_by_analogy": true}], "energy_above_that_mixture_meV_per_atom": 12}, "structure": {"cell": {"a": 7.768, "b": 13.438, "c": 8.988, "beta": 106.99}, "sites": [["Rb", "4g", 0, 0.168, 0], ["Sm", "4h", 0, 0.3327, 0.5], ["Pa", "2c", 0, 0, 0.5], ["Te", "4i", 0.2619, 0, 0.2969], ["Te", "8j", 0.2347, 0.1633, 0.7044]], "relaxed_in": "r²SCAN+rVV10", "before_relaxation": {"source": "a calculated one from the Alexandria database", "space_group": "C2/m", "cell": {"a": 7.823, "b": 13.503, "c": 9.184, "beta": 106.81}, "sites": [["Rb", "4g", 0, 0.1685, 0], ["Sm", "4h", 0, 0.3327, 0.5], ["Pa", "2c", 0, 0, 0.5], ["Te", "4i", 0.2601, 0, 0.301], ["Te", "8j", 0.2324, 0.1626, 0.7004]]}}, "notes_on_the_results": {"notes": ["Through its 6 Te, Sm shares edges with 3 Sm and 3 Pa. Through its 6 Te, Pa shares edges with 6 Sm. That count leaves out Rb.", "The formation energy is relative to bcc Rb, rhombohedral Sm, tetragonal Pa and trigonal Te.", "The magnetic order is undecided, since the lowest states are too close to rank with confidence. The spins lie 7.8 Å or more apart and hardly couple, so they would be paramagnetic at all but the lowest temperatures.", "The band gap is direct, at the zone-boundary point k = (0, 1, 0). Both edges of the gap belong to the majority spin. The valence bands are as high at Γ, to within 0.01 eV. Here k is in the reciprocal axes of the conventional cell.", "In VASP's r²SCAN, the gap with spin–orbit coupling is 0.70 eV, against 0.85 eV without it. Spin–orbit coupling changes the gap by at most a third, and on average narrows the direct gaps by under a third of the least one, so the bands are taken not to be inverted by it. Its band edges weren't searched for again with spin–orbit coupling, so its gap with that may be too wide."]}, "run_times": {"relaxation_and_ground_state": ["The learned potential PET-OMat, first guess at the structure, which DFT may not use (11 atoms): 10 s on 4 vCPUs (AMD EPYC).", "Our DFT code, r²SCAN+rVV10 single point, 4 runs (11 atoms): from 6 s (24 k-points, light settings) to 19 s (3×3×3 k-mesh, spin-polarised) on 4 vCPUs (AMD EPYC), summing to 44 s.", "Our DFT code, r²SCAN+rVV10 single point, 9 runs (spin-polarised): from 7 s (11 atoms, 36 k-points, light settings) to 2.3 min (11 atoms, 128 k-points) on 16 vCPUs, summing to 4.9 min.", "Our DFT code, r²SCAN+rVV10 relaxation, 3 runs (spin-polarised): from 25 s (11 atoms, 48 k-points, 6 steps) to 39 s (22 atoms, 50 k-points, 2 steps) on 16 vCPUs (Intel Xeon), summing to 90 s.", "Our DFT code, r²SCAN+rVV10 single point with band energies, 2 runs (11 atoms, 100 k-points, spin-polarised): 22 s (bands at 33 k-points) and 29 s (bands at 99 k-points) on 16 vCPUs (AMD EPYC)."]}}